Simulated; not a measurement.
{"formula": "Sr2PdZn4Si3", "space_group": "P-4m2", "property": "orbital make-up of the electronic states", "method": {"name": "r²SCAN, with Löwdin's projections of the states", "program": "our DFT code", "known_error": "In our tests on 61 crystals, our DFT code and VASP agreed within 0.05 eV on a centre and 1 point on a share nine times in ten, but another choice of orbitals often changes a share by 10 to 60% of itself, and typically moves a centre by 0.1 eV, or by 0.3 for an early metal's d and 0.7 for a metal's p."}, "notes": ["Our DFT code projects the states on free atoms' orbitals, made orthogonal by Löwdin's method, and our own script averages over energy, so counts and shares are approximate.", "A shell's centre is the mean energy of the middle 80% of its filled states, over all its element's atoms, and its marks are the means around their 10% and 90% points. Its count includes its share of the bonds, so a formally empty shell has one too.", "In our tests against measurement (in arXiv:1505.05245 and arXiv:2007.11150), r²SCAN put the d states of Zn and Cd 1.6 to 3.2 eV too high.", "Energies are from the Fermi level, and states are counted down to −12 eV, or −17 for Zn 3d and Si 3p. A shell may have gaps between its marks, so its centre is a mean and needn't be a level. Weight in a distant band can pull a mark far out, and the centre too.", "Densities of states are of both spins, and are converged to about 5%, except beside narrow peaks and in dips. Those at the Fermi level are averaged over about 0.1 eV, so beside a steep edge they take in its tail.", "The rest of the states lies in shells that aren't named, such as most elements' outer s, or in no orbital, as between the atoms. Most metals' empty p shells aren't projected on, so their neighbours' counts and shares take in part of that weight.", "The empty d shell of Sr is projected on for the shares, and not for the counts.", "The d shell of Sr is wide enough to take in part of the neighbours' states, so its weight at the Fermi level can be too high."], "values": {"filled_shells": {"Pd 4d": {"electrons_per_atom": 9.6, "centre_eV": -3.06, "lower_mark_eV": -4.7, "upper_mark_eV": -1.8}, "Zn 3d": {"electrons_per_atom": 10.0, "centre_eV": -7.69, "lower_mark_eV": -8.0, "upper_mark_eV": -7.4}, "Si 3p": {"electrons_per_atom": 4.0, "centre_eV": -2.8, "lower_mark_eV": -6.2, "upper_mark_eV": -0.8}}, "states_at_the_fermi_level_per_eV_per_atom": 0.34, "mean_states_per_eV_per_atom_in_ranges_from_the_fermi_level": {"−1.5 to 0 eV": 0.34, "−0.3 to 0 eV": 0.24, "0 to 0.3 eV": 0.38, "0 to 1.5 eV": 0.25}, "shares_at_the_fermi_level_percent": {"Si 3p": 34, "Sr 4d": 28, "Pd 4d": 6, "Zn 3d": 2, "the rest": 31}, "states_at_the_fermi_level_per_eV_per_atom_of_its_element": {"Sr 4d": 0.47, "Pd 4d": 0.19, "Zn 3d": 0.014, "Si 3p": 0.38}}, "structure": {"cell": {"a": 4.264, "c": 10.477}, "sites": [["Sr", "2g", 0, 0.5, 0.2496], ["Pd", "1a", 0, 0, 0], ["Zn", "1c", 0.5, 0.5, 0.5], ["Zn", "1d", 0, 0, 0.5], ["Zn", "2g", 0, 0.5, 0.8696], ["Si", "1b", 0.5, 0.5, 0], ["Si", "2g", 0, 0.5, 0.6336]], "relaxed_in": "r²SCAN", "starting_structure": "a calculated one from the Alexandria database"}, "ground_state": {"method": "r²SCAN", "program": "our DFT code", "energy_above_hull_meV_per_atom": 70, "magnetic_order": "none"}, "notes_on_the_results": {"notes": ["Within 1.5 eV of the Fermi level the density of states, per eV and atom and averaged over about 0.1 eV, is highest (0.48) at the lower end of that range. Within 1.5 eV of the Fermi level it is lowest (0.15) at +0.95 eV."]}, "run_times": {"this_property": ["Our DFT code, r²SCAN single point with density of states, 2 runs (10 atoms, 256 k-points, 1,792-point k-mesh for the density of states): 24 to 25 s each on 16 vCPUs (AMD EPYC).", "Of these, the runs added for the analysis of the shells (methods run: r²SCAN) used 6.4 vCPU-minutes.", "Of these, the runs added for the analysis of the Fermi level (methods run: r²SCAN) used 6.7 vCPU-minutes.", "A calculation may also rest on runs that weren't added for it."]}}